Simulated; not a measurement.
{"formula": "MnFe2", "space_group": "C2/m", "property": "a calculation that gave no result", "of": {"calculation": "magnetocrystalline anisotropy", "settings": {"functional": "r2SCAN", "self-consistent": false}}, "method": {"name": "magnetocrystalline anisotropy, for the crystal as relaxed in r²SCAN", "program": "dft"}, "notes": ["The remaining notes are on the crystal's structure and ground state.", "r²SCAN puts the magnetic metals Cr, Fe and Co too low in energy beside many of their compounds, so one that has been made can seem unstable, most of all where that element is among its competing phases.", "r²SCAN can give a metal moments that are too large, or that the real one lacks, and can choose the wrong order.", "r²SCAN's large moments on Mn made several metals' volumes over 5% too large in our tests."], "caution": "The crystal's structure or ground state is in some doubt; see the notes after the results.", "structure": {"cell": {"a": 9.066, "b": 2.895, "c": 5.962, "beta": 109.28}, "sites": [["Mn", "4i", 0.3284, 0, 0.168], ["Fe", "2a", 0, 0, 0], ["Fe", "2c", 0, 0, 0.5], ["Fe", "4i", 0.3443, 0, 0.6688]], "relaxed_in": "r²SCAN", "starting_structure": "a calculated one from the Alexandria database"}, "ground_state": {"method": "r²SCAN", "program": "dft", "energy_above_hull_meV_per_atom": 98, "magnetic_order": "antiferromagnetic"}, "notes_on_the_results": {"notes": ["The anisotropy is not settled, since the spins' response to spin–orbit coupling comes out unstable. An unstable response may be the method's fault, or the calculated collinear order may be no minimum.", "The remaining notes are on the crystal's structure and ground state.", "The crystal's relaxation moved far from the starting structure.", "The crystal's relaxation began in space group Cm with 6 atoms in the primitive cell, and ended within 0.03 Å of the higher symmetry of space group C2/m."]}, "run_times": {"this_calculation": ["r²SCAN single point with force-theorem magnetic anisotropy, stopped by an error, 3 runs (12 atoms, 300 k-points, spin-polarised): 76 s to 2.7 min each on 16 vCPUs (AMD EPYC), summing to 5.4 min."]}}